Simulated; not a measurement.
{"formula": "Sr6HoSc(BO3)6", "space_group": "R-3", "property": "band gap under pressure", "method": {"name": "r²SCAN, from cells of slightly less and more volume with the shape and atoms relaxed, at 0 K", "program": "our DFT code", "known_error": "In our tests of r²SCAN on nine mostly stiff crystals without moments, the gap's dE/d ln V was on average 1.0 eV from the measured one and its dE/dP 7 meV per GPa, though a soft crystal's error per GPa can be many times that; none of those tests used our PAW files with 4f in the core."}, "notes": ["The remaining notes are on the crystal's structure and ground state.", "Ho is calculated as trivalent, with its 4f electrons held in the core, so their moment and levels are left out. Its PAW file is pslibrary's, regenerated with an added f projector that was set by agreement with VASP.", "The gap in r²SCAN is usually too narrow, but the 4f levels that are left out, above all Pr's and Tb's, can really lie inside a wide gap, and make the real one narrower still."], "caution": "Some of these results are doubtful; see the notes after them.", "values": {"gap_slope_with_pressure_meV_per_GPa": null, "gap_slope_with_log_volume_eV": null, "least_direct_gap_slope_with_log_volume_eV": null, "hydrostatic_bulk_modulus_GPa": 79.0}, "structure": {"cell": {"a": 12.239, "c": 9.258}, "sites": [["Sr", "18f", 0.0425, 0.4698, 0.3092], ["Ho", "3a", 0, 0, 0], ["Sc", "3b", 0, 0, 0.5], ["B", "18f", 0.0574, 0.1965, 0.2379], ["O", "18f", 0.003, 0.2631, 0.1893], ["O", "18f", 0.0375, 0.8744, 0.1462], ["O", "18f", 0.0499, 0.164, 0.3825]], "relaxed_in": "r²SCAN", "starting_structure": "a calculated one from the Open Quantum Materials Database"}, "ground_state": {"method": "r²SCAN", "program": "our DFT code", "energy_above_hull_meV_per_atom": 0, "band_gap_eV": 5.27, "magnetic_order_without_4f_moments": "none"}, "notes_on_the_results": {"notes": ["With 2% less and more volume (steps of 0.02 in ln V), and the shape and atoms relaxed, the pressure changes by +1.70 and −1.46 GPa, which is a bulk modulus of 79.0 GPa. Each 1% of volume changes a by 0.38% and c by 0.23%.", "The r²SCAN gap changes by +74 meV when squeezed and by −87 meV when stretched. Those make no single slope. The squeezed side alone gives a dE/d ln V of −3.69 eV and the stretched side −4.35, and neither counts as a result.", "The least direct gap changes by +77 meV when squeezed and by −93 meV when stretched. Those make no single slope. The squeezed side alone gives a dE/d ln V of −3.83 eV and the stretched side −4.63, and neither counts as a result."]}, "run_times": {"this_property": ["Our DFT code, r²SCAN relaxation in a fixed cell, 5 runs (32 atoms, 100 k-points): from 21 s (4 steps) to 33 s (6 steps) on 16 vCPUs (AMD EPYC), summing to 2.2 min.", "Our DFT code, r²SCAN single point with band energies, 3 runs (32 atoms, 3×3×3 k-mesh): from 11 s (bands at 16 k-points) to 12 s (bands at 30 k-points) on 16 vCPUs (AMD EPYC), summing to 34 s.", "Together these used 44 vCPU-minutes."]}}